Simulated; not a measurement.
{"formula": "Mn2Co4AlGe", "space_group": "R-3m", "property": "relaxed structure and formation energy", "method": {"name": "r²SCAN", "program": "dft", "known_error": "On magnetic metals in our tests, it missed measured formation enthalpies by 0.08 eV per atom and volumes by 2% on average. Its competing phases and elements may have used any of our builds. Put on one zero, their energies agreed within 0.13 meV per atom in nine of ten, but about one magnetic run in fifty ended in another state."}, "notes": ["A learned potential took the relaxation's first steps, and DFT finished it. No distortion of lower symmetry was looked for, except any that an order of spins or orbitals brings, so the crystal may be unstable against one.", "The hull is built from a list of measured and predicted phases of these elements, in the same method. Most of those were relaxed by a learned potential and then loosely by DFT, which in a few left the potential's cell as it was.", "In our tests the cohesive energies of 22 transition metals missed by 0.4 eV per atom on average, and a compound carries its elements' errors in proportion.", "The states at the Fermi level are averaged over about 0.1 eV.", "A label such as Co1 counts that element's sites, in the structure's order.", "Our list of phases has no other structure of this formula, so none was compared.", "r²SCAN puts the magnetic metals Cr, Fe and Co too low in energy beside many of their compounds, so one that has been made can seem unstable, most of all where that element is among its competing phases. In our tests, the formation energies of CoSb, Co₂P, Zr₂Co, HfCo₂, FeGe, FeSi and Cr₃Si lay about 0.1 to 0.2 eV per atom above measured ones, but those of Pt's alloys with Cr or Fe (CrPt₃, FePt, FePt₃ and Fe₃Pt) lay about as far below.", "r²SCAN can give a metal moments that are too large, or that the real one lacks, and can choose the wrong order."], "structure": {"cell": {"a": 4.011, "c": 19.653}, "sites": [["Mn", "6c", 0, 0, 0.2517], ["Co", "6c", 0, 0, 0.1258], ["Co", "6c", 0, 0, 0.376], ["Al", "3a", 0, 0, 0], ["Ge", "3b", 0, 0, 0.5]], "relaxed_in": "r²SCAN", "before_relaxation": {"source": "a guess, made by putting other elements into another crystal's structure, and relaxing or resizing it with learned potentials", "space_group": "R-3m", "cell": {"a": 4.007, "c": 19.636}, "sites": [["Mn", "6c", 0, 0, 0.2514], ["Co", "6c", 0, 0, 0.1259], ["Co", "6c", 0, 0, 0.376], ["Al", "3a", 0, 0, 0], ["Ge", "3b", 0, 0, 0.5]]}}, "values": {"formation_energy_eV_per_atom": -0.327, "energy_above_hull_meV_per_atom": 0, "cohesive_energy_eV_per_atom": 4.43, "band_gap_eV": 0.0, "states_at_fermi_level_per_eV_per_atom": 0.41, "unenhanced_sommerfeld_coefficient_mJ_per_K2_per_mol_of_atoms": 0.96, "density_g_per_cm3": 8.1, "volume_Å3_per_atom": 11.41, "magnetic_order": "ferromagnetic", "kind_of_order_is_decided_in_this_method": true, "net_moment_μB_per_formula_unit": 9.11, "dimensions_of_bonding": 3, "is_polar": false, "nearest_neighbours_Å": {"Co–Ge": 2.44, "Mn–Co": 2.44, "Co–Al": 2.46}, "neighbours": {"Mn": "8 Co (4 at 2.44 and 4 at 2.47 Å), 3 Al at 2.82 Å and 3 Ge at 2.86 Å", "Co1": "3 Ge at 2.45 Å, 1 Al at 2.47 Å, 4 Mn at 2.47 Å and 6 Co (3 at 2.82 and 3 at 2.83 Å)", "Co2": "1 Ge at 2.44 Å, 4 Mn at 2.44 Å, 3 Al at 2.46 Å and 6 Co (3 at 2.83 and 3 at 2.86 Å)", "Al": "8 Co (6 at 2.46 and 2 at 2.47 Å) and 6 Mn at 2.82 Å", "Ge": "8 Co (2 at 2.44 and 6 at 2.45 Å) and 6 Mn at 2.86 Å"}, "shortest_distances_of_other_pairs_Å": {"Mn–Mn": 3.96}, "lowest_mixture_of_other_formulas": [{"formula": "Mn4Co8Al3Ge", "space_group": "R-3m", "share_of_atoms": 0.667, "formation_energy_eV_per_atom": -0.342, "structure_is_by_analogy": true}, {"formula": "Co2MnGe", "space_group": "Fm-3m", "share_of_atoms": 0.333, "formation_energy_eV_per_atom": -0.272, "structure_is_from": "the Materials Project"}], "energy_above_that_mixture_meV_per_atom": -8}, "notes_on_the_results": {"notes": ["The formation energy is relative to antiferromagnetic δ-Mn (lower in r²SCAN than its usual form), ferromagnetic fcc Co (lower in r²SCAN than its usual form), fcc Al and diamond Ge.", "The relaxed crystal is itself among the listed phases, one built by analogy with a form of Mn₂Co₄GaGe."]}, "run_times": {"relaxation_and_ground_state": ["The learned potential PET-OMat, first guess at the structure, which DFT may not use (8 atoms): 9 s on 4 vCPUs (AMD EPYC).", "r²SCAN single point, 18 runs (spin-polarised): from 8 s (8 atoms, 108 k-points) to 29 s (16 atoms, 196 k-points, light settings) on 4 vCPUs (AMD EPYC), summing to 4.7 min.", "r²SCAN single point, 20 runs (16 atoms, spin-polarised): from 8 s (196 k-points, light settings) to 24 s (432 k-points) on 16 vCPUs (AMD EPYC), summing to 4.6 min.", "r²SCAN relaxation, 5 runs (spin-polarised): from 13 s (8 atoms, 500 k-points, 5 steps) to 26 s (16 atoms, 224 k-points, 6 steps) on 16 vCPUs (AMD EPYC), summing to 96 s.", "r²SCAN single point with band energies (8 atoms, 864 k-points, bands at 213 k-points, spin-polarised): 17 s on 16 vCPUs (AMD EPYC).", "r²SCAN single point with band energies (8 atoms, 864 k-points, bands at 8 k-points, spin-polarised): 28 s on 4 vCPUs (AMD EPYC).", "Together these used 2.1 vCPU-hours."]}}